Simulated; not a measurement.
{"formula": "Sr2SnS4", "space_group": "Ama2", "property": "point defect", "of": {"defect": "Pm on Sr's site", "site": ["Sr", "4a", 0, 0, 0]}, "method": {"name": "r²SCAN+rVV10 supercell at one k-point, searched from several starting structures in PBEsol, corrected for its size, and set against HSE06's band edges, with the 4f electrons of Pm held in the core, as many as Pm³⁺ has", "program": "VASP 6.6.1, with our DFT code for the band edges and the permittivity, and pydefect 0.10.1 for the correction", "known_error": "This sort of defect wasn't checked systematically, but donors' levels deeper than 0.1 eV were 0.4 eV from measured ones on average, and anion vacancies' 0.6 eV; any level at which the 4f shell of Pm gains or loses an electron is missing, and so is any charge that needs one; formation energies were 0.5 eV off for Schottky and Frenkel pairs, nearly all in halides, and a like calculation of neutral oxygen vacancies was 0.8 eV off."}, "notes": ["Charges from +1 to −1 were calculated, in a supercell of 56 atoms whose images lie 12.3 Å apart. There, at one mean-value k-point, away from Γ, VASP relaxed 13 defect structures with PBEsol, and then, with r²SCAN+rVV10, the best at each charge that the defect held. A relaxation stops, often at its first step in the second functional, once it is predicted to gain under 4 meV more in the first or 8 meV in the second, and that gain is counted. One that runs out of steps may have up to 50 meV left. The size correction (after Kumagai and Oba) uses a static permittivity of 10.5 to 11.2 by axis. Of two sites it is on the one that is lowest at a charge of +1, by 0.26 eV in PBEsol. Its other charges were started only there, and on another site its levels may differ.", "The 4f electrons of Pm are held in the core, so any band edge, level or trapping that they would bring is left out.", "The remaining notes are on the crystal's structure and ground state.", "The gap in r²SCAN+rVV10 is typically 20 to 30% too narrow, by our tests."], "caution": "Some of these results are doubtful; see the notes after them.", "structure": {"cell": {"a": 9.981, "b": 10.312, "c": 7.269}, "sites": [["Sr", "4a", 0, 0, 0], ["Sr", "4b", 0.25, 0.1912, 0.4607], ["Sn", "4b", 0.25, 0.2773, 0.9725], ["S", "4b", 0.25, 0.0701, 0.8145], ["S", "4b", 0.25, 0.4396, 0.7378], ["S", "8c", 0.0546, 0.2742, 0.1646]], "relaxed_in": "r²SCAN+rVV10", "starting_structure": "a measured one from the Crystallography Open Database"}, "values": {"host_band_gap_eV": 3.61, "stable_charges": null, "transition_levels": [{"charges": "+1/0", "above_valence_band_eV": null, "below_conduction_band_eV": null}, {"charges": "0/-1", "above_valence_band_eV": null, "below_conduction_band_eV": null}], "formation_energy_with_fermi_level_at_valence_band_top_eV": {"+1": -1.5, "0": null, "-1": 3.77}, "formation_energy_with_fermi_level_in_mid_gap_eV": null, "growth_for_these_energies": {"favours_the_defect": "most", "chemical_potentials_from_elements_at_0_K_eV": {"Pm": -5.12, "Sr": -4.33}, "in_equilibrium_with": ["the phases into which the crystal would decompose, in its place", "solid SrS from the Materials Project", "solid SrSnS₃ from the Materials Project", "solid SrSnS₂ (structure by analogy)", "solid Pm₂SnS₅ (structure by analogy)"]}, "unpaired_electrons_outside_4f_shells": {"+1": 0, "0": 1, "-1": 0}}, "ground_state": {"method": "r²SCAN+rVV10", "program": "our DFT code", "energy_above_hull_meV_per_atom": 20, "magnetic_order": "none"}, "notes_on_the_results": {"notes": ["Aligned by the mean electrostatic potential, HSE06's valence-band top lies 0.39 eV below r²SCAN+rVV10's, and its conduction-band bottom 0.17 eV above r²SCAN+rVV10's, whose gap is 3.05 eV with the supercell's settings. These values leave out spin–orbit coupling, which narrows the ground state's gap by 0.02 eV. Unless it is said below, a deep level stays put while those edges move, so its depth changes by that edge's shift.", "At a charge of +1, it has 8 S at 2.82 to 3.24 Å, where Sr had 8 S at 2.93 to 3.41 Å. At a charge of −1, it has 8 S at 2.77 to 3.40 Å, where Sr had 8 S at 2.93 to 3.41 Å, and one S atom has moved 1.2 Å towards the defect's site. At a charge of 0 the defect has the localised electron. 32% of its orbital is on one Sn, with 50% in all on three S nearby. The Sn's 4 bonds to S, of 2.38 to 2.44 Å, lengthen by between 0.11 and 0.18 Å. The Sn moves 0.23 Å relative to those neighbours.", "These energies put the crystal 20 meV per atom above its competing phases of other formulas, which is within the functional's error, so it is taken as level with them, which narrows the chemical potentials' range or fixes them.", "The following capture's numbers are only for information, and aren't settled, since the energy of one of its two charges isn't. At a charge of 0 the defect can capture a hole from the valence-band top, which frees 2.62 eV. The atoms then move, by 5.5 amu^½ Å in mass-weighted distance, and give 0.98 eV to phonons, so the emission peaks at 1.65 eV. Of that relaxation, 0.21 eV is the correction for the cell's size, mostly for the ions' polarisation beyond it. The motion and its forces are only those within the cell. By the forces that set off that motion, the phonons' mean energy is 27 meV, and so the Huang–Rhys factor is 36. That makes the band 0.38 eV wide at half its height in the cold, and 0.55 eV at 300 K. The two states' parabolas cross 0.69 eV up, which is the classical barrier to capture without light. Any error in HSE06's gap passes into these energies.", "At a charge of 0 the electron is loosely trapped. In our tests such ones came out up to 1.1 eV deeper than in HSE06, so that charge's energy and levels aren't settled. That charge may be the lowest in mid-gap, so the energy there isn't settled.", "These numbers aren't settled, and are only for information. The charges that came out stable are +1, 0 and −1. With the Fermi level at the valence-band top, the formation energy came out at 1.13 eV at a charge of 0. A localised carrier's energy is from an orbital of the distorted cell without it, and moves with its band edge from r²SCAN to HSE06. Counted from the valence-band top, the runs put the level (+1/0) at 2.62 eV and the level (0/−1) at 2.65 eV. In mid-gap the formation energy came out at 0.31 eV.", "With the Fermi level less than 1.50 eV above the valence-band top its energy is below zero, so it would form until it had pushed the Fermi level back.", "Only the nearest neighbours are listed, so longer bonds may be left out. HSE06 often makes so wide a gap too narrow, by a few tenths of an eV or, in the widest, by over 2 eV, so levels may lie further from one edge or both than is given, and one just inside the true gap may be missed. The edges' error also passes into the formation energies of charged states, and of those with a shallow or localised carrier."]}, "run_times": {"this_property": ["Our DFT code, r²SCAN single point, 2 runs (14 atoms): 14 s (32 k-points) and 26 s (108 k-points) on 4 vCPUs (AMD EPYC).", "Our DFT code, r²SCAN single point with band energies (14 atoms, 32 k-points, bands at 55 k-points): 16 s on 16 vCPUs (AMD EPYC).", "Our DFT code, r²SCAN single point with band energies (14 atoms, 32 k-points, bands at 15 k-points): 21 s on 4 vCPUs (AMD EPYC).", "Our DFT code, HSE06 single point with band energies (14 atoms, 18 k-points, bands at 2 k-points): 54 s on 16 vCPUs (AMD EPYC).", "Our DFT code, r²SCAN single point with band energies (14 atoms, 63 k-points, bands at 4 k-points): 15 s on 4 vCPUs (AMD EPYC).", "Our DFT code, r²SCAN DFPT Γ-point phonons, permittivity and Born charges with their ground state (14 atoms, 32 k-points, further k-points of its own for the field's response): 35 s on 16 vCPUs (AMD EPYC).", "pydefect, finite-size charge corrections, 16 runs: 2 to 3 s each on 4 vCPUs (AMD EPYC), summing to 35 s.", "Its runs, timed or not, include those on the perfect crystal, and any on an element, but not those behind its hull of competing phases."]}}